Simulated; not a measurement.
{"formula": "ZnGeAsP", "space_group": "Cc", "property": "point defect", "of": {"defect": "As vacancy"}, "method": {"name": "r²SCAN supercell at one k-point, searched from several starting structures in PBEsol, corrected for its size, and set against HSE06's band edges", "program": "VASP 6.6.1, with our DFT code for the band edges and the permittivity, and pydefect 0.10.1 for the correction", "known_error": "Seven anion vacancies' levels were 0.6 eV from measured ones on average; formation energies were 0.5 eV off for Schottky and Frenkel pairs, nearly all in halides, and a like calculation of neutral oxygen vacancies was 0.8 eV off."}, "notes": ["Charges from +3 to −1 were calculated, in a supercell of 48 atoms whose images lie 10.3 Å apart. There, at one mean-value k-point, away from Γ, VASP relaxed twelve defect structures with PBEsol, and then, with r²SCAN, the best at each charge that the defect held. A relaxation stops, often at its first step in the second functional, once it is predicted to gain under 4 meV more in the first or 8 meV in the second, and that gain is counted. One that runs out of steps may have up to 50 meV left. The size correction (after Kumagai and Oba) uses a static permittivity of 13.3 to 13.7 by axis.", "The remaining notes are on the crystal's structure and ground state.", "The gap in r²SCAN is typically 20 to 30% too narrow, by our tests."], "caution": "Some of these results are doubtful; see the notes after them.", "values": {"host_band_gap_eV": 1.61, "stable_charges": [0, -1], "further_charges_may_be_stable": true, "transition_levels": [{"charges": "0/-1", "above_valence_band_eV": 0.59, "below_conduction_band_eV": 1.01}], "formation_energy_with_fermi_level_at_valence_band_top_eV": {"+1": 2.06, "0": 1.85, "-1": 2.45}, "formation_energy_with_fermi_level_in_mid_gap_eV": 1.64, "growth_for_these_energies": {"favours_the_defect": "most", "chemical_potentials_from_elements_at_0_K_eV": {"As": -0.4}, "in_equilibrium_with": ["elemental Ge", "solid ZnGeAs₂ from the Materials Project", "solid ZnGeP₂ from the Materials Project", "solid Zn₃P₂ from the Materials Project"]}, "opposite_growth": {"chemical_potentials_from_elements_at_0_K_eV": {"As": -0.01}, "in_equilibrium_with": ["solid ZnGeP₂ from the Materials Project", "solid GeAs₂ from the Materials Project", "solid ZnP₂ from the Materials Project"], "adds_to_formation_energy_eV": 0.39}, "unpaired_electrons": {"0": 1, "-1": 0}, "capture_of_a_carrier": {"charge_before": 0, "captures": "electron", "zero_phonon_line_eV": 1.01, "relaxation_energy_eV": 0.21, "mean_phonon_energy_meV": 24, "huang_rhys_factor": 8.7, "classical_barrier_to_nonradiative_capture_eV": 0.76, "emission_peak_if_radiative_eV": 0.8, "emission_width_at_300_K_eV": 0.25}}, "structure": {"cell": {"a": 7.87, "b": 7.863, "c": 6.72, "beta": 125.5}, "sites": [["Zn", "4a", 0, 0.1345, 0], ["Ge", "4a", 0.0136, 0.3798, 0.5001], ["As", "4a", 0.1341, 0.1245, 0.7501], ["P", "4a", 0.1317, 0.3781, 0.2505]], "relaxed_in": "r²SCAN", "starting_structure": "a calculated one from the Open Quantum Materials Database"}, "ground_state": {"method": "r²SCAN", "program": "our DFT code", "energy_above_hull_meV_per_atom": 3, "magnetic_order": "none"}, "notes_on_the_results": {"notes": ["Aligned by the mean electrostatic potential, HSE06's valence-band top lies 0.23 eV below r²SCAN's, and its conduction-band bottom 0.21 eV above r²SCAN's, whose gap is 1.17 eV with the supercell's settings. Unless it is said below, a deep level stays put while those edges move, so its depth changes by that edge's shift.", "No positive state was found to be stable in the gap (though the crossing (+1/0) lies only 0.21 eV inside the valence band).", "At a charge of 0, with one unpaired electron and 60% of the atoms' spin on two Ge, one As and one P, its 2 nearest Ge (at first 2.43 Å away) move about 0.3 Å inwards, and its 2 nearest Zn (at first 2.45 Å away) move about 0.3 Å outwards. At a charge of −1, its 2 nearest Ge (at first 2.43 Å away) move about 0.4 Å inwards, and its 2 nearest Zn (at first 2.45 Å away) move about 0.25 Å outwards.", "These energies put the crystal 3 meV per atom above its competing phases of other formulas, which is within the functional's error, so it is taken as level with them, which narrows the chemical potentials' range or fixes them.", "At a charge of 0 the defect can capture an electron from the conduction-band bottom, which frees 1.01 eV. The atoms then move, by 2.6 amu^½ Å in mass-weighted distance, and give 0.21 eV to phonons, so the emission peaks at 0.80 eV. By the forces that set off that motion, the phonons' mean energy is 24 meV, and so the Huang–Rhys factor is 8.7. That makes the band 0.17 eV wide at half its height in the cold, and 0.25 eV at 300 K. The two states' parabolas cross 0.76 eV up, which is the classical barrier to capture without light. Any error in HSE06's gap passes into these energies. Stiff modes rule the phonons' mean energy, so the Huang–Rhys factor is a lower bound. In our tests in GaN, this method's emission peaks were 0.15 to 0.9 eV too low.", "With the Fermi level at the valence-band top, P on As's site and a distant vacancy of P together cost 0.6 eV less, so there this vacancy may turn into such a pair. The charge +1 would be stable if its energy weren't taken to move with the valence-band top from r²SCAN to HSE06. In our runs HSE06 gave about two thirds of such defects a positive charge, so any level near that band may be wrong, and +1 may be stable.", "At a charge of +1, where it isn't stable, the last carriers may be the band's own, which only so small a cell holds near the defect."]}, "run_times": {"this_property": ["Our DFT code, r²SCAN single point (8 atoms, 60 k-points): 8 s on 4 vCPUs (AMD EPYC).", "Our DFT code, HSE06 single point with band energies (8 atoms, 100 k-points, bands at 3 k-points): 98 s on 16 vCPUs (AMD EPYC).", "Our DFT code, r²SCAN single point with band energies (8 atoms, 128 k-points, bands at 4 k-points): 13 s on 4 vCPUs (AMD EPYC).", "Our DFT code, r²SCAN DFPT Γ-point phonons, permittivity and Born charges with their ground state (8 atoms, 128 k-points, 432-point k-mesh for the density and further k-points of its own for the field's response): 1.7 min on 16 vCPUs (AMD EPYC).", "pydefect, finite-size charge corrections, 13 runs: 2 to 3 s each on 4 vCPUs, summing to 31 s.", "Its runs, timed or not, include those on the perfect crystal, and any on an element, but not those behind its hull of competing phases."]}}